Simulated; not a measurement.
{"formula": "CoF3", "space_group": "P4/mbm", "property": "band gap and magnetic moments under pressure", "method": {"name": "r²SCAN+U (U = 2.3 eV on Co), from cells of slightly less and more volume with the shape and atoms relaxed, at 0 K", "program": "dft", "known_error": "In our tests of r²SCAN on nine mostly stiff crystals without moments, the gap's dE/d ln V was on average 1.0 eV from the measured one and its dE/dP 7 meV per GPa, though a soft crystal's error per GPa can be many times that, and those tests say nothing of a magnet's slopes."}, "notes": ["The remaining notes are on the crystal's structure and ground state.", "In our tests on five chlorides and bromides, the gap in r²SCAN with a U was up to 1.5 eV too narrow. We have tested no fluoride, whose gap may be several eV too narrow.", "r²SCAN+U can choose the wrong magnetic order, or give one to a crystal that really has none."], "caution": "Some of these results are doubtful; see the notes after them.", "structure": {"cell": {"a": 5.371, "c": 3.83}, "sites": [["Co", "2c", 0, 0.5, 0.5], ["F", "2d", 0, 0.5, 0], ["F", "4h", 0.2424, 0.7424, 0.5]], "relaxed_in": "r²SCAN+U (U = 2.3 eV on Co)", "starting_structure": "a calculated one from the Materials Project"}, "values": {"gap_slope_with_pressure_meV_per_GPa": 10.2, "gap_slope_with_log_volume_eV": -1.11, "least_direct_gap_slope_with_log_volume_eV": -0.94, "log_moment_slope_with_log_volume": 0.14, "hydrostatic_bulk_modulus_GPa": 109}, "ground_state": {"method": "r²SCAN+U", "program": "dft", "energy_above_hull_meV_per_atom": 18, "band_gap_eV": 2.53, "magnetic_order": "antiferromagnetic"}, "notes_on_the_results": {"notes": ["With 2% less and more volume (steps of 0.02 in ln V), and the shape and atoms relaxed, in the same magnetic order, the pressure changes by +2.30 and −2.07 GPa, which is a bulk modulus of 109 GPa. Each 1% of volume changes a by 0.34% and c by 0.32%.", "The r²SCAN+U gap changes by +20 meV when squeezed and by −25 meV when stretched, so dE/d ln V is −1.11 eV and dE/dP is 10.2 meV per GPa.", "The least direct gap changes by +17 meV when squeezed and by −21 meV when stretched, so its dE/d ln V is −0.94 eV and its dE/dP is 8.6 meV per GPa.", "The integral of the spin density's size, which is 0.89 μB per atom, changes by −0.27% when squeezed and by +0.29% when stretched, so d ln m/d ln V is 0.14.", "A small strain leads to a lower energy, so the structure may be unstable, and these results are for it with its symmetry kept.", "A slope of under 1 eV in the volume is within the method's error, so even its sign is unsure.", "The remaining notes are on the crystal's structure and ground state.", "The crystal lies 18 meV per atom above another structure of this formula, in space group C2/c."]}, "run_times": {"this_property": ["r²SCAN+U relaxation in a fixed cell, 5 runs (16 atoms, 245 k-points, spin-polarised): from 10 s (1 step) to 28 s (4 steps) on 16 vCPUs, summing to 78 s.", "r²SCAN+U single point with band energies, 3 runs (16 atoms, 245 k-points, spin-polarised): from 7 s (bands at 29 k-points) to 11 s (bands at 31 k-points) on 16 vCPUs, summing to 27 s.", "Together these used 28 vCPU-minutes."]}}